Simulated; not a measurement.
{"formula": "Pb2ZrTiO6", "space_group": "R3m", "property": "a dopant's or impurity's charge states, levels and formation energy", "of": {"defect": "interstitial Li"}, "series": ["Guests between the atoms in Pb2ZrTiO6 (R3m)", "Li between the atoms in different crystals"], "results": {"r²SCAN": {"method": {"name": "r²SCAN supercell at one k-point, searched from several starting structures in PBEsol, corrected for its size, and set against HSE06's band edges, with the energies of the states that are stable or nearly so from a larger supercell of 130 atoms", "program": "VASP 6.6.1 for the supercells and the alignment of the band edges, and our DFT code for the host's permittivities, gap in HSE06 and competing phases, with our own scripts for the search, the relaxations and the size correction", "known_error": "As it's run here, against 10 measured levels of interstitials (all in Si or Ge), this method was 0.08 eV off on average, or 7% of the gap (18% at worst), where guessing mid-gap is 27% off. Any that it didn't find in the gap (2) count as at its edge. That passed our mark. The tests of the method as it's run here weren't blind: the calculation, and our rules for which values count, were refined after results on those cases had been seen, though nothing was fitted to them. Formation energies were checked only for 8 interstitial 3d metals in Si, and were 0.43 eV (16%) from measured ones on average, and mostly too low.", "formation_energies": "They are VASP's, all lowered by 0.03 eV, which is our DFT code's difference from it on single points at a charge of +1, each with its own elements. That is because VASP's PAW files here are lighter."}, "values": {"host_band_gap_in_HSE06_eV": 3.88, "stable_charges": [1], "further_charges_may_be_stable": true, "transition_levels": [], "formation_energy_with_fermi_level_at_valence_band_top_eV": {"+1": -1.05}, "formation_energy_with_fermi_level_in_mid_gap_eV": 0.89, "growth_for_these_energies": {"favours_the_defect": "most", "chemical_potentials_from_elements_at_0_K_eV": {"Li": -2.26}, "in_equilibrium_with": ["the phases into which the crystal would decompose, in its place", "elemental Pb", "solid PbTiO₃ from the Materials Project", "solid Li₂TiO₃ from the Materials Project"]}}, "bader_charges": {"method": "Bader's partition of r²SCAN's density in our DFT code, on VASP's structures and spins, in units of e. They are usually much smaller than formal charges.", "by_the_cell's_charge": {"+1": {"guest": 0.87, "nearest_neighbours": [{"element": "O", "count": 4, "mean_charge": -1.33, "in_the_perfect_crystal": -1.3}]}}}, "second_code": {"method": "Our DFT code repeated the stable states in r²SCAN as single points on VASP's structures and spins, with its own PAW files and its own energies of the elements. It then searched each for a lower electronic state, with the spin free and the atoms held. The structures, the band edges, any change in a larger supercell and any hydrogen-like estimate are taken from the first calculation, so those aren't checked. For a localised carrier only the closed shell at its structure was repeated, since its energy is taken from that.", "formation_energy_from_the_elements_in_mid_gap": {"VASP_eV": -1.34, "dft_eV": -1.37, "difference_as_percent": -1.9}, "search_by_charge": {"+1": "It found no state more than 0.05 eV lower."}}}, "HSE06": {"method": {"name": "HSE06 supercell at one k-point, with the atoms relaxed from where r²SCAN left them after a search in PBEsol, and corrected for its size, with r²SCAN's changes of energy in a larger supercell of 130 atoms", "program": "Our DFT code, after the semilocal runs in VASP 6.6.1, with our own scripts for the search, the relaxations and the size correction", "known_error": "As it's run here, against 9 measured levels of interstitials (all in Si or Ge), this method was 0.13 eV off on average, or 12% of the gap (28% at worst), where guessing mid-gap is 26% off. Any that it didn't find in the gap (2) count as at its edge. That missed our pass mark, since it lacked over a fifth of the levels. It gave no value for 1 more. The tests of the method as it's run here weren't blind: the calculation, and our rules for which values count, were refined after results on those cases had been seen, though nothing was fitted to them."}, "values": {"host_band_gap_eV": 3.92, "stable_charges": null, "transition_levels": [{"charges": "+1/0", "above_valence_band_eV": null, "below_conduction_band_eV": null}]}}, "DD-RSH-CAM": {"method": {"name": "DD-RSH-CAM supercell at one k-point, with the atoms relaxed from where r²SCAN left them after a search in PBEsol, and corrected for its size, with r²SCAN's changes of energy in a larger supercell of 130 atoms", "program": "Our DFT code, after the semilocal runs in VASP 6.6.1, with our own scripts for the search, the relaxations and the size correction", "known_error": "As it's run here, against 9 measured levels of interstitials (all in Si or Ge), this method was 0.23 eV off on average, or 20% of the gap (54% at worst), and mostly too high, where guessing mid-gap is 26% off. Any that it didn't find in the gap (2) count as at its edge. That missed our pass mark, since it lacked over a fifth of the levels. It gave no value for 1 more. The tests of the method as it's run here weren't blind: the calculation, and our rules for which values count, were refined after results on those cases had been seen, though nothing was fitted to them."}, "values": {"host_band_gap_eV": 4.42, "stable_charges": null, "transition_levels": [{"charges": "+1/0", "above_valence_band_eV": null, "below_conduction_band_eV": null}]}}}, "agreement": "This defect has settled charges or levels only in r²SCAN, so no other functional confirms them.", "formation_energy_from_the_elements_in_mid_gap": {"about": "The guest comes from its element at 0 K, and any atom that it replaces returns to its own, so no compound limits their chemical potentials. The Fermi level is in the middle of HSE06's gap, and each method has its own lowest charge there. The elements have r²SCAN's structures and magnetic orders in each method, but for weak moments and moves worth under 0.05 eV, and any change that r²SCAN found in a larger supercell is added in each. Unless it's noted otherwise, the r²SCAN and rev-vdW-DF2 values are VASP's, shifted by our DFT code's difference from it on single points in r²SCAN. The HSE06 value comes from the same code and supercells as its levels, with no dispersion forces. The rev-vdW-DF2 value comes from single points in VASP on r²SCAN's structures and spins, at each charge within 0.5 eV of the lowest in r²SCAN. HSE06's and rev-vdW-DF2's formation energies haven't been checked against measurements.", "r²SCAN": {"program": "VASP, shifted towards our DFT code", "charge": 1, "energy_eV": -1.37}, "HSE06": {"program": "our DFT code", "charge": 1, "energy_eV": -1.36, "by_charge_with_fermi_level_at_valence_band_top_eV": {"+1": -3.32}}, "rev-vdW-DF2": {"program": "VASP, shifted towards our DFT code", "charge": 1, "energy_eV": -1.24}, "agreement": {"on_the_sign": "they agree", "spread_eV": 0.13, "spread_as_percent_of_the_mean_size": 10}}, "explaining_quantities": {"about": "These are for the first supercell, and the charges that came out stable, except those whose energy is only an estimate. Each functional relaxes from the last one's structure, and stops once it's predicted to gain under 8 meV more (16 in r²SCAN, after its first step), so distances may be a few hundredths of an Å off its own minimum, or still the last one's. One k-point can split bonds that should be equal, by as much as 6% for a soft centre in a narrow gap, and so a splitting of that size doesn't show a real distortion. A guest's move off its site may be false too. Orbitals are Kohn–Sham ones at the supercell's one k-point, which misses the band edges, and count from that functional's own valence-band top with no correction for the cell's charge, so they aren't transition levels. The nearest atoms needn't all be bonded.", "host_band_edges_on_r²SCAN's_structure_with_the_mean_potentials_aligned": {"r²SCAN": {"valence_band_top_eV": 0.0, "conduction_band_bottom_eV": 2.99}, "HSE06": {"valence_band_top_eV": -0.43, "conduction_band_bottom_eV": 3.45}}, "host_static_permittivity_in_r²SCAN_principal_values": [30.0, 177.4, 177.4], "r²SCAN": {"moments_and_shares": "within VASP's atomic spheres", "by_charge": {"+1": {"nearest_atoms_Å": {"O": [1.97, 1.99, 2.0, 2.02]}, "largest_move_of_a_host_atom_Å": 0.64, "the_cell's_moment_μB": 0, "highest_filled_orbital": {"eV": -0.19, "percent_on_the_guest": 0}, "lowest_empty_orbital": {"eV": 3.09, "percent_on_the_guest": 0}}, "0": {"is_settled": false, "nearest_atoms_Å": {"O": [1.98, 1.99, 1.99, 2.0]}, "largest_move_of_a_host_atom_Å": 0.64, "percent_of_the_trapped_carrier_on_the_guest": 0}}}, "HSE06": {"moments_and_shares": "Hirshfeld's and Voronoi's, in our DFT code", "by_charge": {"+1": {"is_settled": false, "nearest_atoms_Å": {"O": [1.97, 1.98, 1.99, 2.01]}, "largest_move_of_a_host_atom_Å": 0.66, "the_cell's_moment_μB": 0, "highest_filled_orbital": {"eV": -0.22, "percent_on_the_guest": 1}, "lowest_empty_orbital": {"eV": 4.05, "percent_on_the_guest": 0}}, "0": {"is_settled": false, "nearest_atoms_Å": {"O": [1.98, 1.98, 1.99, 1.99]}, "largest_move_of_a_host_atom_Å": 0.65, "the_cell's_moment_μB": 1, "moment_on_the_guest_μB": 0.0, "highest_filled_orbital": {"eV": 2.44, "percent_on_the_guest": 0}, "lowest_empty_orbital": {"eV": 4.11, "percent_on_the_guest": 0}}}}, "DD-RSH-CAM": {"moments_and_shares": "Hirshfeld's and Voronoi's, in our DFT code", "by_charge": {"+1": {"is_settled": false, "nearest_atoms_Å": {"O": [1.97, 1.98, 1.98, 2.0]}, "largest_move_of_a_host_atom_Å": 0.68, "the_cell's_moment_μB": 0, "highest_filled_orbital": {"eV": -0.2, "percent_on_the_guest": 1}, "lowest_empty_orbital": {"eV": 4.73, "percent_on_the_guest": 0}}, "0": {"is_settled": false, "nearest_atoms_Å": {"O": [1.96, 1.97, 1.99, 2.0]}, "largest_move_of_a_host_atom_Å": 0.67, "the_cell's_moment_μB": 1, "moment_on_the_guest_μB": 0.0, "highest_filled_orbital": {"eV": 1.69, "percent_on_the_guest": 0}, "lowest_empty_orbital": {"eV": 4.78, "percent_on_the_guest": 0}}}}}, "structure": {"host": {"relaxed_in": "r²SCAN", "relaxed_by": "our DFT code", "cell": {"a": 5.734, "c": 14.243}, "sites": [["Pb", "3a", 0, 0, 0], ["Pb", "3a", 0, 0, 0.4975], ["Zr", "3a", 0, 0, 0.7297], ["Ti", "3a", 0, 0, 0.2297], ["O", "9b", 0.1667, 0.8333, 0.2936], ["O", "9b", 0.1768, 0.8232, 0.7988]], "starting_structure": "a calculated one from the Materials Project"}, "defect_in_r²SCAN": {"supercell_vectors_Å": [[5.734, -6.621, -4.748], [-2.867, 8.276, -4.748], [5.734, 6.621, 4.748]], "the_16_nearest_atoms_from_the_guest_by_charge_Å": {"+1": [["O", -1.33, 0.87, -1.16], ["O", 1.44, -0.82, 1.1], ["O", 0.05, 1.68, 1.09], ["O", 0.12, -1.66, -1.14], ["Pb", 2.03, 1.02, -1.13], ["Pb", -1.69, -0.96, 1.69], ["Zr", -1.32, -0.83, -2.3], ["Ti", -1.33, 2.52, 0.14], ["Ti", 1.49, -2.46, 0.15], ["Zr", 1.44, 0.83, 2.47], ["O", -2.79, 1.65, 1.11], ["O", 2.89, -1.64, -1.22], ["O", -2.87, -1.67, -1.24], ["O", 0.13, -3.37, 1.12], ["O", 3.01, 1.62, 1.08], ["O", -0.08, 3.37, -1.23]], "0, not settled": [["O", 0.08, 1.66, 1.09], ["O", 0.09, -1.65, -1.1], ["O", -1.34, 0.87, -1.19], ["O", 1.44, -0.81, 1.11], ["Pb", 2.02, 1.06, -1.12], ["Pb", -1.69, -0.89, 1.72], ["Zr", -1.32, -0.83, -2.29], ["Ti", -1.3, 2.52, 0.11], ["Ti", 1.49, -2.43, 0.15], ["Zr", 1.43, 0.83, 2.48], ["O", -2.86, 1.63, 1.15], ["O", 2.87, -1.61, -1.21], ["O", 0.15, -3.37, 1.14], ["O", -2.9, -1.65, -1.24], ["O", 2.99, 1.63, 1.07], ["O", -0.08, 0.05, 3.62]]}}}, "notes": {"on all the methods": ["Charges from +1 to −1 were calculated, in a supercell of 60 atoms whose images lie 10.0 Å apart. There, at one mean-value k-point, away from Γ, VASP relaxed 52 defect structures with PBEsol, and then, with r²SCAN, the best at each charge that the defect held. A relaxation stops, often at its first step in the second functional, once it is predicted to gain under 4 meV more in the first or 8 meV in the second (16 after its first step), and that gain is counted. One that runs out of steps may have up to 50 meV left. The size correction (after Kumagai and Oba) uses a static permittivity of 30 to 177 by axis. Of the structures in PBEsol, 24 began from random places, at a charge of +1. An earlier best structure at each such charge was also relaxed further in PBEsol, towards a tolerance of 0.2 meV. Where PBEsol left other forms near the best there, the lowest few were relaxed in r²SCAN too. Last, three in PBEsol began from the best structure of a nearby charge. That stage found no clearly lower state that is counted.", "Only its likeliest places and some random ones were calculated, so a lower one may have been missed.", "A guest that takes a host atom's site, and leaves that atom between the others, can count as this defect too, but the search often misses such forms. The values aren't compared with those of the two as separate defects, which may cost less.", "Only the nearest neighbours are listed, so longer bonds may be left out.", "Every value leaves out spin–orbit coupling, which in r²SCAN narrows the host's gap by 0.03 eV (1%).", "The host was relaxed with its symmetry kept. On a coarser k-mesh that both codes took, VASP's gap with the supercell's PAW files differs from our DFT code's in HSE06 by −0.056 eV (−1.4%), and in DD-RSH-CAM by +0.013 eV (+0.3%). The conduction-band bottom is set by our DFT code's gap, so depths below it from VASP's cells would change by as much against VASP's own.", "DD-RSH-CAM's share of exact exchange comes from the electronic permittivity in r²SCAN, and wasn't made self-consistent. Fitted to the screening in the random-phase approximation on r²SCAN's bands, its inverse range is 1.40 Å⁻¹.", "The search can still miss a lower structure. In 91 settled defects of a random sample, twelve further random starting structures at each charge that they held lowered the least energy at some Fermi level by over 0.1 eV in 11, in r²SCAN's first supercell. The median of those falls was 0.4 eV (17% of the gap), and the largest 1.9 eV. Counting unstable charges too, 27 of 424 states fell by over 0.1 eV. This record's search had one more round than was tested there, and how often that still misses a structure wasn't measured.", "To scale any error here, 0.1 eV is 2.6% of this crystal's gap in HSE06. The tests and other runs of ours that the methods' notes cite mostly used earlier builds of the programs."], "on r²SCAN": ["Aligned by the mean electrostatic potential, HSE06's valence-band top lies 0.43 eV below r²SCAN's, and its conduction-band bottom 0.46 eV above r²SCAN's, whose gap is 2.99 eV with the supercell's settings. Unless it is said below, a deep level stays put while those edges move, so its depth changes by that edge's shift.", "With r²SCAN, VASP also relaxed the states that are stable or nearly so in a larger supercell, of 130 atoms whose images lie 12.8 Å apart, and corrected them likewise. That changed their energies by +0.08 eV at +1 and 0.00 eV at 0 with the electron trapped. The results include those changes, while the structures and the relaxation that follows a capture are the first cell's. Any other charge takes the change of the nearest one that was repeated without a trapped carrier. Counting from the valence-band top, the first cell alone gave (+1/0) at 3.48 eV. Not all of that is settled.", "It isn't known whether the defect can turn negative.", "At a charge of +1, it has 4 O at 1.97 to 2.02 Å. At a charge of 0 the defect has the localised electron. 84% of its orbital is on one Ti. The Ti's 6 bonds to O, of 1.87 to 2.10 Å, lengthen by between 0.00 and 0.13 Å.", "These energies put the crystal 31 meV per atom above its competing phases of other formulas, so it is taken as level with them, which narrows the chemical potentials' range or fixes them. From its element at 0 K, whatever else that would form, it costs 2.26 eV less.", "The following capture's numbers are only for information, and aren't settled, since the energy of one of its two charges isn't. At a charge of 0 the defect can capture a hole from the valence-band top, which frees 3.40 eV. The atoms then move, by 2.9 amu^½ Å in mass-weighted distance, and give 0.75 eV to phonons, so the emission peaks at 2.66 eV. Of that relaxation, 0.29 eV is the correction for the cell's size, mostly for the ions' polarisation beyond it. The motion and its forces are only those within the cell. By the forces that set off that motion, the phonons' mean energy is 80 meV, and so the Huang–Rhys factor is 9.3. That makes the band 0.58 eV wide at half its height in the cold, and 0.60 eV at 300 K. The two states' parabolas cross 2.4 eV up, which is the classical barrier to capture without light. Any error in HSE06's gap passes into these energies.", "An electron traps itself beside it by 0.47 eV, and in the perfect crystal by 0.39 eV, so the defect hardly binds it, and the energy and levels at a charge of 0 aren't counted.", "These numbers aren't settled, and are only for information. With the Fermi level at the valence-band top, the formation energy came out at 2.35 eV at a charge of 0. A localised carrier's energy is from an orbital of the distorted cell without it, and moves with its band edge from r²SCAN to HSE06. Counted from the valence-band top, the runs put the level (+1/0) at 3.40 eV.", "O₂ is taken as no richer than at 1000 K and 1 bar, and all else is at 0 K. With the Fermi level less than 1.05 eV above the valence-band top its energy is below zero, so it would form until it had pushed the Fermi level back.", "In such a compound of Pb and Ti, HSE06's gap may be too wide as well as too narrow, and the levels' depths err with it. The edges' error also passes into the formation energies of charged states, and of those with a shallow or localised carrier.", "The chemical potentials rest on energies at 0 K in r²SCAN, by our DFT code, of the elements, the host and any competing phases, each relaxed within its symmetry and searched for lower magnetic states in small cells. Those phases were picked from lists of known and predicted crystals by earlier calculations and learned potentials' estimates, so one may have been missed. Unmeasured cells that seem to be only the host with a little of the guest weren't counted."], "on HSE06": ["Our DFT code then relaxed the perfect cell and four of the defect's structures in HSE06, on the same lattice. The perfect cell's atoms moved by up to 0.04 Å, which gained 0.07 eV, and the defect's structures were given the same moves beforehand. The valence-band top and the gap of 3.92 eV are HSE06's by our DFT code for the crystal's own cell, whose atoms were relaxed likewise, but on a k-mesh and with its symmetry kept. That widened the gap by 0.04 eV.", "The study in r²SCAN has these doubts. An electron traps itself beside it by 0.47 eV, and in the perfect crystal by 0.39 eV, so the defect hardly binds it, and the energy and levels at a charge of 0 aren't counted. The hybrid started only from its structures, so a level beside a charge of 0 isn't settled here either.", "At each structure's end our DFT code searched for a lower electronic state, with the net spin free. The atoms were held in that search, so it can miss a state that is lower only once they have moved. For the states that count it found none more than 0.03 eV lower.", "With r²SCAN, VASP also relaxed the states that are stable or nearly so in a larger supercell, of 130 atoms whose images lie 12.8 Å apart, and corrected them likewise. That changed their energies by +0.08 eV at +1 and 0.00 eV at 0. HSE06 wasn't run in that cell, and its energies at those charges are given the same changes. Any other charge takes the change of the nearest one that was repeated without a trapped carrier. Where its own electron is spread and not trapped, that state takes the change of the one without it.", "As the Fermi level rises through the gap, the defect's charge seems to go from +1 to 0. (+1/0) isn't settled, and came out 3.24 eV above the valence-band top and 0.68 eV below the conduction-band bottom. No negative state was found to be stable in the gap (but no starting structure put a second electron into the first one's distortion).", "Counting from the valence-band top, the study from r²SCAN's energies, in HSE06's gap of 3.88 eV on r²SCAN's structure, has (+1/0) at 3.40 eV. That study's energy at a charge of 0 isn't plain r²SCAN's, whose self-interaction tends to spread a carrier. The trapped electron's energy is taken from its orbital, as calculated in the same structure without that carrier. Not all of that study's levels are settled.", "At a charge of +1, it has 4 O at 1.97 to 2.01 Å. At a charge of 0, with one unpaired electron and 83% of the atoms' spin on one Ti, it has 4 O at 1.98 Å.", "The defect's own relaxation in HSE06 gained 0.05 eV at +1, 0.06 eV at 0 and 0.07 eV at −1. With self-interaction taken out, the study in r²SCAN traps an electron 0.47 eV from the conduction-band bottom, at a charge of 0. Methods can differ by half an eV or more on such a carrier, even on one structure.", "The following capture's numbers are only for information, and aren't settled, since its level isn't. At a charge of 0 the defect can capture a hole from the valence-band top, which frees 3.24 eV. The atoms then move, by 3.3 amu^½ Å in mass-weighted distance, and give 0.93 eV to phonons, so the emission peaks at 2.31 eV. Of that relaxation, 0.30 eV is the correction for the cell's size, mostly for the ions' polarisation beyond it. The motion and its forces are only those within the cell. By the forces that set off that motion, the phonons' mean energy is 79 meV, and so the Huang–Rhys factor is 12. That makes the band 0.64 eV wide at half its height in the cold, and 0.67 eV at 300 K. The two states' parabolas cross 1.4 eV up, which is the classical barrier to capture without light. Any error in HSE06's gap passes into these energies.", "In such a compound of Pb and Ti, HSE06's gap may be too wide as well as too narrow, and the levels' depths err with it."], "on DD-RSH-CAM": ["Our DFT code then relaxed the perfect cell and four of the defect's structures in DD-RSH-CAM, on the same lattice. The perfect cell's atoms moved by up to 0.06 Å, which gained 0.17 eV, and the defect's structures were given the same moves beforehand. The valence-band top and the gap of 4.42 eV are DD-RSH-CAM's by our DFT code for the crystal's own cell, whose atoms were relaxed likewise, but on a k-mesh and with its symmetry kept. That widened the gap by 0.05 eV. DD-RSH-CAM's share of exact exchange falls from 100% at short range to 16% at long range, which is the inverse of the crystal's electronic permittivity, and is half way between at 0.3 Å. Where a band edge is made of d levels whose shell isn't full, DD-RSH-CAM's gap can be far too wide: by 1 to 3 eV in the monoxides from MnO to NiO (Liu et al., 2020, J. Phys.: Condens. Matter 32, 015502). In our tests it is 0.7 eV too wide in TiO₂, whose shell is empty, and in LiCoO₂, whose cobalt has no moment, it is 6.5 eV where HSE06 gives 4.2.", "The study in r²SCAN has these doubts. An electron traps itself beside it by 0.47 eV, and in the perfect crystal by 0.39 eV, so the defect hardly binds it, and the energy and levels at a charge of 0 aren't counted. The hybrid started only from its structures, so a level beside a charge of 0 isn't settled here either.", "At each structure's end our DFT code searched for a lower electronic state, with the net spin free. The atoms were held in that search, so it can miss a state that is lower only once they have moved. For the states that count it found none more than 0.03 eV lower.", "With r²SCAN, VASP also relaxed the states that are stable or nearly so in a larger supercell, of 130 atoms whose images lie 12.8 Å apart, and corrected them likewise. That changed their energies by +0.08 eV at +1 and 0.00 eV at 0. DD-RSH-CAM wasn't run in that cell, and its energies at those charges are given the same changes. Any other charge takes the change of the nearest one that was repeated without a trapped carrier. Where its own electron is spread and not trapped, that state takes the change of the one without it.", "As the Fermi level rises through the gap, the defect's charge seems to go from +1 to 0. (+1/0) isn't settled, and came out 3.26 eV above the valence-band top and 1.16 eV below the conduction-band bottom. No negative state was found to be stable in the gap (but no starting structure put a second electron into the first one's distortion).", "Counting from the valence-band top, the study from r²SCAN's energies, in HSE06's gap of 3.9 eV, has (+1/0) at 3.40 eV. That puts (+1/0) 0.47 eV below HSE06's conduction-band bottom. That study's energy at a charge of 0 isn't plain r²SCAN's, whose self-interaction tends to spread a carrier. The trapped electron's energy is taken from its orbital, as calculated in the same structure without that carrier. Not all of that study's levels are settled.", "At a charge of +1, it has 4 O at 1.97 to 2.00 Å. At a charge of 0, with one unpaired electron and 85% of the atoms' spin on one Ti, it has 4 O at 1.96 to 2.00 Å.", "The defect's own relaxation in DD-RSH-CAM gained 0.10 eV at +1, 0.13 eV at 0 and 0.11 eV at −1. With self-interaction taken out, the study in r²SCAN traps an electron 0.47 eV from the conduction-band bottom, at a charge of 0. Methods can differ by half an eV or more on such a carrier, even on one structure.", "The following capture's numbers are only for information, and aren't settled, since its level isn't. At a charge of 0 the defect can capture a hole from the valence-band top, which frees 3.26 eV. The atoms then move, by 3.5 amu^½ Å in mass-weighted distance, and give 1.05 eV to phonons, so the emission peaks at 2.21 eV. Of that relaxation, 0.32 eV is the correction for the cell's size, mostly for the ions' polarisation beyond it. The motion and its forces are only those within the cell. By the forces that set off that motion, the phonons' mean energy is 80 meV, and so the Huang–Rhys factor is 13. That makes the band 0.68 eV wide at half its height in the cold, and 0.71 eV at 300 K. The two states' parabolas cross 1.2 eV up, which is the classical barrier to capture without light. Any error in DD-RSH-CAM's gap passes into these energies."]}, "run_times": ["HSE06 single point, with a search for lower states, in our DFT code, 2 runs (60 to 61 atoms): 253 to 533 s each on 8 vCPUs (Intel Xeon).", "HSE06 relaxation, with a search for lower states, in our DFT code, 5 runs (60 to 61 atoms): 265 to 2,490 s each on 8 vCPUs (Intel Xeon).", "HSE06 band edges of the host in our DFT code (10 atoms): 26 s on 16 vCPUs (AMD EPYC).", "HSE06 relaxation of the host's own cell in our DFT code (10 atoms): 149 s on 8 vCPUs (Intel Xeon).", "HSE06 band edges of the host in our DFT code (10 atoms): 80 s on 8 vCPUs (Intel Xeon).", "DD-RSH-CAM single point, with a search for lower states, in our DFT code, 2 runs (60 to 61 atoms): 298 to 486 s each on 8 vCPUs (AMD EPYC, Intel Xeon).", "DD-RSH-CAM relaxation, with a search for lower states, in our DFT code, 5 runs (60 to 61 atoms): 654 to 6,085 s each on 8 vCPUs (AMD EPYC, Intel Xeon).", "DD-RSH-CAM band edges of the host in our DFT code (10 atoms): 46 s on 16 vCPUs (AMD EPYC).", "DD-RSH-CAM relaxation of the host's own cell in our DFT code (10 atoms): 126 s on 8 vCPUs (AMD EPYC).", "DD-RSH-CAM band edges of the host in our DFT code (10 atoms): 94 s on 8 vCPUs (AMD EPYC).", "HSE06 single point of a reference in our DFT code (1 atoms): 10 s on 8 vCPUs (AMD EPYC).", "r²SCAN single point, with a search for lower states, in our DFT code, 3 runs (60 to 61 atoms): 44 to 100 s each on 8 vCPUs (AMD EPYC, Intel Xeon).", "r²SCAN single point of a reference in our DFT code (1 atoms): 3 s on 8 vCPUs (AMD EPYC)."]}